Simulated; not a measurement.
{"formula": "ScPdZn", "space_group": "Cmcm", "property": "surface energy and work function", "of": {"face": "(0 1 0)", "termination": "half a plane of Zn, with Pd at 0.88 Å beneath it as cut"}, "method": {"name": "r²SCAN on a slab", "program": "dft", "known_error": "In our r²SCAN tests, work functions were 0.2 eV too low on average and up to 0.7 (37 faces of 16 crystals), and five elements' mean surface energies within 21% of measurement; compounds' are untested."}, "notes": ["The surface stress is rough: in our test on one face of a metal, it went from 0.8 to 1.9 N/m with the mesh and the thickness.", "The cut leaves half of one plane on each side, and a face that ends in a whole plane can have very different values.", "The cut breaks 26.7 Sc–Zn (2.97 to 3.14 Å), 17.8 Pd–Zn (2.66 Å), 8.9 Pd–Pd (3.15 Å) and 8.9 Sc–Pd (2.76 Å) bonds per nm², for the two new faces together.", "The slab is bare and stoichiometric. A learned potential (PET-OMat) chose its cut and starting positions, from which r²SCAN relaxed it. A reconstruction may have been missed, and no other thickness was tried."], "caution": "The crystal's structure or ground state is in some doubt; see the notes after the results.", "structure": {"cell": {"a": 4.286, "b": 9.104, "c": 5.243}, "sites": [["Sc", "4c", 0, 0.2929, 0.25], ["Pd", "4c", 0, 0.5961, 0.25], ["Zn", "4a", 0, 0, 0]], "relaxed_in": "r²SCAN", "starting_structure": "a calculated one from the Materials Project", "slab": {"atoms": 36, "thickness_A": 13.7, "surface_cell": {"a": 5.24, "b": 8.57, "gamma": 90.0}}}, "values": {"surface_energy_J_per_m2": 1.53, "work_function_eV": 4.15, "tensile_surface_stress_averaged_over_directions_N_per_m": 0.7, "outer_atoms_move_out_from_slab_middle_A": {"Zn": -0.12}}, "ground_state": {"method": "r²SCAN", "program": "dft", "energy_above_hull_meV_per_atom": 0, "magnetic_order": "none"}, "notes_on_the_results": {"notes": ["Another cut of this face gives 1.46 J/m², as the mean of its two sides.", "The remaining notes are on the crystal's structure and ground state.", "Learned potentials relaxed some other structures of this formula and put them higher, and DFT didn't calculate them, so one may still be lower."]}, "run_times": {"this_property": ["The learned potential PET-OMat, first guess at the structure, which DFT may not use (6 atoms): 8 s on 4 vCPUs (AMD EPYC).", "The learned potential PET-OMat, screening and relaxations of candidate slabs, 3 runs (at most 112 atoms): from 27 s (1 face) to 3.2 min (13 faces) on 16 vCPUs (AMD EPYC), summing to 4.1 min.", "r²SCAN relaxation in a fixed cell, 5 runs (cell with vacuum): from 19 s (18 atoms, 63 k-points, 4 steps) to 58 s (36 atoms, 36 k-points, 5 steps) on 16 vCPUs (AMD EPYC), summing to 3.0 min.", "r²SCAN single point, 10 runs: from 11 s (6 atoms, 13×13×13 k-mesh) to 56 s (36 atoms, 78 k-points, cell with vacuum) on 16 vCPUs (AMD EPYC), summing to 5.0 min.", "Together these used 3.3 vCPU-hours.", "These runs were for 5 cuts of its faces together."]}}